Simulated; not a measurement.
{"formula": "WO3", "space_group": "Pnma", "property": "lattice thermal conductivity", "of": {"temperature_K": 300}, "method": {"name": "harmonic phonons by finite displacements in r²SCAN", "program": "Our DFT code for the forces and phonopy 4.13 for the interpolation, with our own scripts for the force constants and sums", "known_error": "In our tests of r²SCAN, 11 of 136 crystals with a measured structure had an imaginary mode, and in 7 crystals whose lowest mode was at 20i to 73i cm⁻¹, VASP's lay within 9 cm⁻¹ of it."}, "notes": ["The values leave out spin–orbit coupling.", "The remaining notes are on the crystal's structure and ground state.", "The gap in r²SCAN is typically 20 to 30% too narrow, by our tests.", "With spin–orbit coupling a gap in r²SCAN is usually too narrow, so it needn't be nearer the real one than the gap without."], "caution": "The crystal's structure or ground state is in some doubt; see the notes after the results.", "structure": {"cell": {"a": 5.334, "b": 7.464, "c": 5.241}, "sites": [["W", "4a", 0, 0, 0], ["O", "4c", 0.0076, 0.25, 0.0678], ["O", "8d", 0.2207, 0.0341, 0.7195]], "relaxed_in": "r²SCAN", "starting_structure": "a calculated one from the Materials Project"}, "values": {"conductivity_W_per_m_K": null}, "ground_state": {"method": "r²SCAN", "program": "our DFT code", "energy_above_hull_meV_per_atom": 40, "magnetic_order": "none"}, "notes_on_the_results": {"notes": ["No conductivity was calculated, since the Boltzmann equation needs every phonon to be real.", "There are imaginary modes at 6 of the 8 wavevectors that were calculated. The lowest calculated mode is 283i cm⁻¹ at Γ. It has 78% of its kinetic energy on O and 22% on W, and moves the atoms mostly along a. O moves furthest. So the crystal would distort at 0 K.", "The remaining notes are on the crystal's structure and ground state.", "The crystal lies 40 meV per atom above another structure of this formula, a measured one (COD 2106293) in space group P-1."]}, "run_times": {"this_property": ["Our DFT code, r²SCAN single point (16 atoms, 192 k-points): 28 s on 4 vCPUs (AMD EPYC).", "Our DFT code, r²SCAN single point, 62 runs: from 14 s (16 atoms, 192 k-points) to 50 s (32 atoms, 96 k-points) on 16 vCPUs (AMD EPYC), summing to 32 min.", "Our DFT code, r²SCAN DFPT permittivity and Born charges with their ground state (16 atoms, 120 k-points, further k-points of its own for the field's response): 67 s on 16 vCPUs (AMD EPYC).", "phonopy, phonon spectrum and thermal properties from given force constants (16 atoms): 3 s on 4 vCPUs (AMD EPYC).", "phonopy, phonon density of states from given force constants (16 atoms): 2 s on 4 vCPUs (AMD EPYC).", "Together these used 8.8 vCPU-hours."]}}